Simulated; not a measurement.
{"formula": "La5AgGa2", "space_group": "I4/mcm", "property": "a calculation that gave no result", "of": {"calculation": "magnetocrystalline anisotropy", "settings": {"functional": "r2SCAN", "self-consistent": false}}, "method": {"name": "magnetocrystalline anisotropy, for the crystal as relaxed in r²SCAN", "program": "dft"}, "caution": "The crystal's structure or ground state is in some doubt; see the notes after the results.", "structure": {"cell": {"a": 7.912, "c": 15.572}, "sites": [["La", "4c", 0, 0, 0], ["La", "16l", 0.1739, 0.6739, 0.147], ["Ag", "4a", 0, 0, 0.25], ["Ga", "8h", 0.3855, 0.8855, 0]], "relaxed_in": "r²SCAN", "starting_structure": "a calculated one from the Alexandria database"}, "ground_state": {"method": "r²SCAN", "program": "dft", "energy_above_hull_meV_per_atom": 41, "magnetic_order": "ferromagnetic", "kind_of_order_is_decided_in_this_method": false}, "notes_on_the_results": {"notes": ["The anisotropy is not settled, since the spins' response to spin–orbit coupling could not be solved.", "The remaining notes are on the crystal's structure and ground state.", "Started from a learned potential's guess instead, DFT relaxes the crystal into another form, with space group I4/mcm and 29.42 Å³ per atom, which is 45 meV per atom lower, and which the energy above the hull doesn't count.", "The magnetic order is undecided, since a rougher run with opposed spins, which are slight within the atomic spheres, ended near or below parallel spins and wasn't followed up. DFT often gives a metal weak moments that the real one lacks, so this one's may not be real."]}, "run_times": {"this_calculation": ["r²SCAN single point with force-theorem magnetic anisotropy, stopped by an error (16 atoms, 75 k-points, spin-polarised): 88 s on 16 vCPUs (Intel Xeon)."]}}